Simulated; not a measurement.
{"formula": "GaAl7N8", "space_group": "Cm", "property": "point defect", "of": {"defect": "C on N's site", "site": ["N", "2a", 0.8053, 0, 1]}, "method": {"name": "HSE06 supercell at one k-point, with the atoms relaxed from where r²SCAN left them after a search in PBEsol, and corrected for its size, with r²SCAN's changes of energy in a larger supercell of 128 atoms", "program": "VASP 6.6.1, with our DFT code for the band gap and the permittivities, and pydefect 0.10.1 for the correction", "known_error": "Only two deep acceptors' levels were checked, which were 0.06 and 0.13 eV deeper than measured; it binds localised holes less deeply than our study in r²SCAN, by up to 2 eV in the widest gaps; those tests had no larger supercell and no relaxation in the hybrid."}, "notes": ["Each charge's spin was chosen in PBEsol, at a k-point that splits degenerate levels, so a higher one may be the true one. Only the nearest neighbours are listed, so longer bonds may be left out. An element's sites are numbered in the order in which the structure lists them.", "The remaining notes are on the crystal's structure and ground state.", "The gap in r²SCAN is typically 20 to 30% too narrow, by our tests."], "caution": "Some of these results are doubtful; see the notes after them.", "values": {"host_band_gap_eV": 5.23, "stable_charges": [3, 1, 0, -1], "transition_levels": [{"charges": "+3/+1", "above_valence_band_eV": 0.1, "below_conduction_band_eV": 5.13}, {"charges": "+1/0", "above_valence_band_eV": 0.64, "below_conduction_band_eV": 4.59}, {"charges": "0/-1", "above_valence_band_eV": 1.55, "below_conduction_band_eV": 3.68}], "capture_of_a_carrier": {"charge_before": 0, "captures": "electron", "zero_phonon_line_eV": 3.68, "relaxation_energy_eV": 0.73, "mean_phonon_energy_meV": 73, "huang_rhys_factor": 10.0, "classical_barrier_to_nonradiative_capture_eV": 2.96, "emission_peak_if_radiative_eV": 2.95, "emission_width_at_300_K_eV": 0.58}}, "structure": {"cell": {"a": 10.018, "b": 6.231, "c": 7.364, "beta": 132.88}, "sites": [["Ga", "2a", 0, 0, 0], ["Al", "2a", 0.0854, 0, 0.6667], ["Al", "2a", 0.5012, 0, 0.0005], ["Al", "2a", 0.5827, 0, 0.666], ["Al", "4b", 0.2511, 0.2502, 0.5007], ["Al", "4b", 0.3348, 0.2494, 0.1681], ["N", "2a", 0.3109, 0, 0.0007], ["N", "2a", 0.3929, 0, 0.6667], ["N", "2a", 0.8053, 0, 1], ["N", "2a", 0.8928, 0, 0.6602], ["N", "4b", 0.0613, 0.2506, 0.5007], ["N", "4b", 0.1471, 0.2547, 0.1709]], "relaxed_in": "r²SCAN", "starting_structure": "an ordered model of a disordered alloy, made by putting other elements into a structure from the Materials Project or the Crystallography Open Database and relaxing it with the learned potential PET-OMat"}, "ground_state": {"method": "r²SCAN", "program": "our DFT code", "energy_above_hull_meV_per_atom": 3, "magnetic_order": "none"}, "notes_on_the_results": {"notes": ["Charges from +3 to −1 were calculated, in a supercell of 64 atoms whose images lie 9.6 Å apart. There, at one mean-value k-point, away from Γ, VASP relaxed 119 defect structures with PBEsol, and then, with r²SCAN, the best at each charge that the defect held. A relaxation stops, often at its first step in the second functional, once it is predicted to gain under 4 meV more in the first or 8 meV in the second, and that gain is counted. One that runs out of steps may have up to 50 meV left. The size correction (after Kumagai and Oba) uses a static permittivity of 7.9 to 9.2 by axis. Each of three sites of N had its own search through the charges. The numbers here are for the site N3, on which the defect costs least in r²SCAN, to within 0.05 eV, at a charge of 0. Of the six sites that N has, only three were calculated.", "VASP then relaxed the perfect cell and six of the defect's structures in HSE06, on the same lattice. The perfect cell's atoms moved by up to 0.01 Å, which gained 0.01 eV, and the defect's structures were given the same moves beforehand. The valence-band top is the perfect cell's highest level, moved by r²SCAN's step from its k-point to the true top, and the gap of 5.2 eV is HSE06's by our DFT code.", "With r²SCAN, VASP also relaxed the states that are stable or nearly so in a larger supercell, of 128 atoms whose images lie 11.8 Å apart, and corrected them likewise. That changed their energies by 0.00 eV at +3, +0.13 eV at +2, +0.12 eV at +1, +0.02 eV at 0 and +0.02 eV at −1. HSE06 wasn't run in that cell, and its energies at those charges are given the same changes.", "As the Fermi level rises through the gap, the defect's charge goes from +3 to +1, then 0, then −1. (+3/+1) lies 0.10 eV above the valence-band top and 5.13 eV below the conduction-band bottom. It takes more than one electron at once (negative U), and there the charge +2 lies 0.31 eV higher. (+1/0) lies 0.64 eV above the valence-band top and 4.59 eV below the conduction-band bottom. (0/−1) lies 1.55 eV above the valence-band top and 3.68 eV below the conduction-band bottom.", "Counting from the valence-band top, the study from r²SCAN's energies, in the same gap, has (+2/+1) at 0.09 eV; (+1/0) unsettled at 0.79 eV; (0/−1) at 1.79 eV. That study's energy at a charge of 0 isn't plain r²SCAN's, whose self-interaction tends to spread a carrier. The trapped hole's energy is taken from its orbital, as calculated in the same structure without that carrier.", "At a charge of −1, it has 3 Al at 1.89 Å and 1 Ga at 1.92 Å, where N had 3 Al at 1.89 Å and 1 Ga at 1.95 Å. At a charge of 0, with one unpaired electron and 49% of the atoms' spin on one C, it has 3 Al at 1.94 to 1.98 Å and 1 Ga at 2.01 Å, where N had 3 Al at 1.89 Å and 1 Ga at 1.95 Å. At a charge of +1, with two unpaired electrons and 50% of the atoms' spin on one C, it has 3 Al at 1.97 to 2.05 Å and 1 Ga at 2.12 Å, where N had 3 Al at 1.89 Å and 1 Ga at 1.95 Å. At a charge of +3, it has 1 N at 1.35 Å and 1 Al at 1.97 Å, where N had 3 Al at 1.89 Å and 1 Ga at 1.95 Å, and lies 0.4 Å off the site, and one N atom has moved 1.3 Å towards the defect's site.", "The defect's own relaxation in HSE06 gained 0.03 eV at +3, 0.09 eV at +2, 0.03 eV at +1, 0.01 eV at 0 and 0.00 eV at −1. With self-interaction taken out, the study in r²SCAN traps a hole 1.79 eV from the valence-band top, at a charge of 0. Methods can differ by half an eV or more on such a carrier, even on one structure.", "At a charge of 0 the defect can capture an electron from the conduction-band bottom, which frees 3.68 eV. The atoms then move, by 1.3 amu^½ Å in mass-weighted distance, and give 0.73 eV to phonons, so the emission peaks at 2.95 eV. Of that relaxation, 0.24 eV is the correction for the cell's size, mostly for the ions' polarisation beyond it. The motion and its forces are only those within the cell. By the forces that set off that motion, the phonons' mean energy is 73 meV, and so the Huang–Rhys factor is 10.0. That makes the band 0.55 eV wide at half its height in the cold, and 0.58 eV at 300 K. The two states' parabolas cross 3.0 eV up, which is the classical barrier to capture without light. Any error in HSE06's gap passes into these energies. Stiff modes rule the phonons' mean energy, so the Huang–Rhys factor is a lower bound. In our one test, HSE06 put the emission of C in GaN 0.6 eV too low.", "That near the valence-band top, and at so high a charge, (+3/+1) may not lie in the gap at all, given the error of the correction for the cell's size.", "The levels on the other sites are only for information, and are from r²SCAN's energies in the first supercell, counted from HSE06's valence-band top. On N6 it costs 0.03 eV more in mid-gap, and has (+3/+2) at 0.17 eV; (+2/+1) at 0.18 eV; (+1/0) unsettled at 0.91 eV; (0/−1) at 1.82 eV. On N5 it costs 0.26 eV more in mid-gap, and has (+1/0) at 0.84 eV; (0/−1) at 1.82 eV.", "HSE06 often makes so wide a gap too narrow, by a few tenths of an eV or, in the widest, by over 2 eV, so levels may lie further from one edge or both than is given, and one just inside the true gap may be missed."]}, "run_times": {"this_property": ["Our DFT code, r²SCAN single point (16 atoms, 63 k-points): 11 s on 4 vCPUs (Intel Xeon Platinum 8259CL).", "Our DFT code, HSE06 single point (16 atoms, 32 k-points): 27 s on 16 vCPUs (Intel Xeon).", "Our DFT code, r²SCAN single point with band energies (16 atoms, 108 k-points, bands at 4 k-points): 22 s on 4 vCPUs (Intel Xeon Platinum 8259CL).", "Our DFT code, r²SCAN DFPT Γ-point phonons, permittivity and Born charges with their ground state (16 atoms, 63 k-points, 63-point k-mesh for the density and further k-points of its own for the field's response): 81 s on 4 vCPUs (Intel Xeon 6975P-C).", "pydefect, finite-size charge corrections, 150 runs: 1 to 5 s each on 4 vCPUs, summing to 5.4 min.", "Its runs, timed or not, include those on the perfect crystal, and the semilocal search for the defect's structures."]}}